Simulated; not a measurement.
{"formula": "Cs2NaBiF6", "space_group": "Fm-3m", "property": "orbital make-up of the electronic states", "method": {"name": "r²SCAN, with Löwdin's projections of the states", "program": "our DFT code", "known_error": "In our tests on 61 crystals, our DFT code and VASP agreed within 0.05 eV on a centre and 1 point on a share nine times in ten, but another choice of orbitals often changes a share by 10 to 60% of itself, and typically moves a centre by 0.1 eV, or by 0.3 for an early metal's d and 0.7 for a metal's p."}, "notes": ["Our DFT code projects the states on free atoms' orbitals, made orthogonal by Löwdin's method, and our own script averages over energy, so counts and shares are approximate.", "A shell's centre is the mean energy of the middle 80% of its filled states, over all its element's atoms, and its marks are the means around their 10% and 90% points. Its count includes its share of the bonds, so a formally empty shell has one too.", "What a shell has below the lowest energy that is counted, as in the 2s bands of N, O and F, is left out, so its count can be short.", "Energies are from the valence-band top, and states are counted down to −12 eV, or −17 for Cs 5p and Bi 6s. A shell may have gaps between its marks, so its centre is a mean and needn't be a level. Weight in a distant band can pull a mark far out, and the centre too.", "The shares of the highest filled and the lowest empty state are means over any states that are degenerate with them. Those within 0.3 eV can differ, since a flatter band nearby can outweigh that state.", "The rest of the states lies in shells that aren't named, such as most elements' outer s, or in no orbital, as between the atoms. Most metals' empty p shells aren't projected on, so their neighbours' counts and shares take in part of that weight.", "The empty d shell of Cs isn't projected on, so the other atoms' shares take in part of that weight.", "These states are calculated without spin–orbit coupling, which would split Bi 6p and Cs 5p.", "The remaining notes are on the crystal's structure and ground state.", "Without spin–orbit coupling, the gap in r²SCAN of a compound of Pb, Bi or Po can be far wider than the real one, as it is in PbTe and Bi₂Te₃.", "With spin–orbit coupling a gap in r²SCAN is usually too narrow, so it needn't be nearer the real one than the gap without."], "structure": {"cell": {"a": 9.154}, "sites": [["Cs", "8c", 0.25, 0.25, 0.25], ["Na", "4a", 0, 0, 0], ["Bi", "4b", 0.5, 0.5, 0.5], ["F", "24e", 0.2524, 0, 0]], "relaxed_in": "r²SCAN", "starting_structure": "a measured one from the Crystallography Open Database"}, "values": {"filled_shells": {"Cs 5p": {"electrons_per_atom": 5.9, "centre_eV": -6.08, "lower_mark_eV": -6.3, "upper_mark_eV": -5.1}, "Bi 6s": {"electrons_per_atom": 1.8, "centre_eV": -7.18, "lower_mark_eV": -9.0, "upper_mark_eV": -0.1}, "Bi 6p": {"electrons_per_atom": 1.0, "centre_eV": -3.88, "lower_mark_eV": -5.3, "upper_mark_eV": -3.6}, "F 2p": {"electrons_per_atom": 5.7, "centre_eV": -2.44, "lower_mark_eV": -4.0, "upper_mark_eV": -1.8}}, "shares_within_0.3_eV_of_the_valence_band_top_percent": {"F 2p": 73, "Bi 6s": 24, "the rest": 3}, "shares_within_0.3_eV_of_the_conduction_band_bottom_percent": {"Bi 6p": 62, "F 2p": 13, "the rest": 24}, "shares_of_the_highest_filled_state_percent": {"F 2p": 74, "Bi 6s": 25, "the rest": 1}, "shares_of_the_lowest_empty_state_percent": {"Bi 6p": 70, "F 2p": 13, "the rest": 17}}, "ground_state": {"method": "r²SCAN", "program": "our DFT code", "energy_above_hull_meV_per_atom": 0, "magnetic_order": "none"}, "notes_on_the_results": {"notes": ["The highest energy at which Cs 5p holds most of the states is −5.75 eV, and the next band begins 1.55 eV above that."]}, "run_times": {"this_property": ["Our DFT code, r²SCAN single point with density of states (10 atoms, 5×5×5 k-mesh, 11×11×11 k-mesh for the density of states): 6 s on 16 vCPUs (AMD EPYC)."]}}